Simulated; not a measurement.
{"formula": "Ba2PdAuIn4", "space_group": "Amm2", "property": "plasma frequency and Fermi velocity", "method": {"name": "r²SCAN", "program": "The DFT code and BoltzTraP2 26.3.1", "known_error": "In our tests on 28 metals, its plasma frequencies missed the measured ones by 13% in the median and were mostly too high, most of all in the magnets Fe and FeSn, at 1.7 and 2.6 times the measured."}, "notes": ["BoltzTraP2 interpolated the bands from 1060 irreducible k-points. The sums over the Fermi surface are at 300 K, without spin–orbit coupling. The plasma frequency is Drude's, unscreened. All electrons are taken to have one mean free path λ, which isn't calculated. Correlations that make electrons heavier are left out."], "structure": {"cell": {"a": 8.035, "b": 4.564, "c": 12.278}, "sites": [["Ba", "2a", 0, 0, 0], ["Ba", "2b", 0.5, 0, 0.0967], ["Pd", "2a", 0, 0, 0.2726], ["Au", "2b", 0.5, 0, 0.8183], ["In", "4c", 0.1879, 0, 0.7136], ["In", "4c", 0.3032, 0, 0.3821]], "relaxed_in": "r²SCAN", "starting_structure": "a calculated one from the Open Quantum Materials Database"}, "values": {"plasma_frequency_eV": 3.8, "rms_fermi_velocity_1e5_m_per_s": 5.46, "resistivity_times_mean_free_path_1e-16_ohm_m2": 19.9, "lowest_plasma_frequency_eV": 3.32, "highest_plasma_frequency_eV": 4.03, "resistivity_times_mean_free_path_along_best_axis_1e-16_ohm_m2": 17.6, "resistivity_times_mean_free_path_along_worst_axis_1e-16_ohm_m2": 24.9}, "ground_state": {"method": "r²SCAN", "program": "dft", "energy_above_hull_meV_per_atom": 16, "magnetic_order": "none"}, "notes_on_the_results": {"notes": ["The plasma frequency is 4.03 eV along a, 4.02 along b and 3.32 along c, with a root mean square of 3.80. On their own k-mesh, these sums have 0.52 states per eV and atom at the Fermi level.", "The resistivity times λ is 17.6 × 10⁻¹⁶ Ω m² along b, 18.7 along a and 24.9 along c, with a harmonic mean of 19.9."]}, "run_times": {"this_property": ["r²SCAN single point with band energies (8 atoms, 240 k-points, bands at 70 k-points): 44 s on 4 vCPUs (AMD EPYC).", "r²SCAN single point with band energies, 6 runs (8 atoms, 240 k-points): from 20 s (bands at 172 k-points) to 49 s (bands at 1,060 k-points) on 16 vCPUs (AMD EPYC), summing to 2.8 min.", "BoltzTraP2, band interpolation and Boltzmann transport, 4 runs (8 atoms, 6 bands): from 5 s (70 irreducible k-points) to 10 s (1,060 irreducible k-points) on 4 vCPUs (AMD EPYC), summing to 27 s.", "Together these used 49 vCPU-minutes."]}}